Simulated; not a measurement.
{"formula": "Sr5NbN4F2", "space_group": "Amm2", "property": "magnetic ground state among collinear orders", "method": {"name": "r²SCAN", "program": "dft", "known_error": "On insulators without a U in our tests, it told rightly whether a magnet has a net moment or is an antiferromagnet in 124 of 135, missed measured ordered moments by 0.4 μB on average, and gave an order to 9 of 22 that really have none. Its competing phases and elements may have used any of our builds. Put on one zero, their energies agreed within 0.13 meV per atom in nine of ten, but about one magnetic run in fifty ended in another state."}, "notes": ["The moments are spins alone, and a site's is that within a sphere whose radius is about 0.4 of its atom's shortest bond.", "A label such as Sr1 counts that element's sites, in the structure's order."], "caution": "Some of these results are doubtful; see the notes after them.", "values": {"magnetic_order": "antiferromagnetic", "kind_of_order_is_decided_in_this_method": true, "net_moment_μB_per_formula_unit": 0.0, "site_moments_μB": {"Sr1": [0.02, -0.02], "Sr2": [0.02, -0.02], "N1": [0.02, -0.02], "F": [0.01, -0.01]}, "list_of_orders": [{"order": "the ground state's order (spins opposed in none of the N1–N1 pairs at 3.15 Å, 2/3 of the Sr2–Sr2 pairs at 3.38 Å, all at 4.78 Å and all at 5.25 Å)", "energy_meV_per_magnetic_atom": -3.3}, {"order": "spins opposed in all of the N1–N1 pairs at 3.15 Å, all of the Sr2–Sr2 pairs at 3.38 Å, none at 4.78 Å and all at 5.25 Å", "energy_meV_per_magnetic_atom": -3.2}, {"order": "spins opposed in all of the F–Sr1 pairs at 3.30 Å, 1/3 of the Sr2–Sr2 pairs at 3.38 Å, half at 4.78 Å and half at 5.25 Å", "energy_meV_per_magnetic_atom": -3.1}, {"order": "parallel spins", "energy_meV_per_magnetic_atom": 0}]}, "structure": {"cell": {"a": 7.379, "b": 10.075, "c": 6.094}, "sites": [["Sr", "2a", 0, 0, 0], ["Sr", "8f", 0.2716, 0.1768, 0.4974], ["Nb", "2b", 0.5, 0, 0.0069], ["N", "4c", 0.2867, 0, 0.1982], ["N", "4e", 0.5, 0.1602, 0.8193], ["F", "4d", 0, 0.2267, 0.7985]], "relaxed_in": "r²SCAN", "starting_structure": "a calculated one from the Alexandria database"}, "ground_state": {"method": "r²SCAN", "program": "dft", "energy_above_hull_meV_per_atom": 72}, "notes_on_the_results": {"notes": ["By their coarse meshes of k-points, the list's energies can be several meV off.", "Spins are parallel out to 3.15 Å, and opposed in 2/3 of the Sr2–Sr2 pairs at 3.38 Å and in all of the N1–Sr2 pairs at 3.48 Å. Each spin is spread over several atoms or lies between them. The spin density's absolute value adds up to 0.93 μB per formula unit, and the moments within atomic spheres, without their signs, to 0.15. The state that counts as parallel spins has a net moment of 1.00 μB per formula unit.", "This is the lowest state found from 20 collinear starts. The list's distances and energies, per magnetic atom, are from rougher runs with fewer k-points, on the structure relaxed from parallel spins. With the full k-points, and relaxed only where that promised a gain, this state lies 3.4 meV per magnetic atom below parallel spins. Relaxing this order promised next to no gain, so its structure is the one to which the parallel start relaxed. Most of the moment lies outside the spheres of the atoms that count as magnetic, so these energies aren't couplings between those atoms' spins. The list leaves out the starts that lost their opposed spins, or that were compared only on other k-points, and some higher states. The atoms that count as magnetic here are all of the Sr and half of the N."]}}